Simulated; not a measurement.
{"formula": "CaMnSn2Br8", "space_group": "P2/m", "property": "magnetic ordering temperature, exchange couplings and magnons", "method": {"name": "r²SCAN+U+rVV10 (U = 1.7 eV on Mn) fit to collinear orders' energies, with a classical Monte Carlo", "program": "The DFT code and UppASD 6.0.2", "known_error": "On oxides and fluorides with a U it was mostly too low, and came within a quarter of the measured ordering temperature for 7 of 9 in our first test but only 1 of 11 in a second, where it gave 0.1 to 2 times the measured one, and it was far too high for a ferromagnetic iodide."}, "notes": ["The couplings are from the energies of collinear orders, with the relaxed crystal held. 12 runs were made, in cells of up to 24 atoms. The k-meshes have 16 to 27 points.", "The Curie–Weiss temperature is much rougher than an ordering temperature, and can have the wrong sign where couplings compete.", "With the same couplings, quantum spins S would have mean-field and Curie–Weiss temperatures (S + 1)/S times as large as these classical ones.", "With a U the couplings and magnons may still be too strong. Classical spins order too low, which can hide that in the temperature.", "The values leave out spin–orbit coupling.", "The remaining notes are on the crystal's structure and ground state.", "In our tests on five chlorides and bromides, the gap in r²SCAN with a U was up to 1.5 eV too narrow.", "r²SCAN+U+rVV10 can choose the wrong magnetic order, or give one to a crystal that really has none."], "caution": "Some of these results are doubtful; see the notes after them.", "values": {"neel_temperature_K": null}, "structure": {"cell": {"a": 6.514, "b": 8.42, "c": 6.931, "beta": 90.32}, "sites": [["Ca", "1a", 0, 0, 0], ["Mn", "1b", 0, 0.5, 0], ["Sn", "2l", 0.5, 0.2584, 0.5], ["Br", "2m", 0.2447, 0, 0.6551], ["Br", "2n", 0.2263, 0.5, 0.6733], ["Br", "4o", 0.2387, 0.2652, 0.1444]], "relaxed_in": "r²SCAN+U+rVV10 (U = 1.7 eV on Mn)", "starting_structure": "a calculated one from the Alexandria database"}, "ground_state": {"method": "r²SCAN+U+rVV10", "program": "dft", "energy_above_hull_meV_per_atom": 52, "magnetic_order": "antiferromagnetic"}, "notes_on_the_results": {"notes": ["The fit is too poor for any of the figures below to be given as a value. Such a misfit comes from couplings of more than two spins, from orbitals that are filled differently in different orders, or from longer couplings than could be fitted.", "They are fitted to E = −Σ J e·e over pairs of unit vectors, so a positive J favours parallel spins. There are 3 couplings, out to 8.4 Å, which take in those of longer bonds. Of the couplings, 2 are too small to tell from none, and taken as none. The fit misses the energies by 0.51 meV per spin, where those energies span 1.9 meV per spin. The spins are Mn 5.0 μB, by the orders' net moments.", "The chief couplings in meV, each with the first atom's number of such neighbours and how their spins lie: Mn–Mn −0.57 (2 at 6.51 Å, opposed).", "All of one atom's couplings add up to: Mn +1.15 meV. In such a sum each counts as positive where it favours this order. In the model, parallel spins lie 1.1 meV per spin above this order, with the structure held.", "In the model this order is stable against every small turn, so no spiral, canting or other order lies lower.", "In a classical Monte Carlo (UppASD) it orders at 0.14 K, against 4.4 K in mean field. Its couplings of over a twentieth of the strongest join the spins only into chains. The Monte Carlo's figure then rests on what little holds the order together, and on the shape of the sample that was simulated, so it isn't given as a value. Whether and where the real crystal orders would also depend on quantum fluctuations and on the anisotropy, which is left out. The Curie–Weiss temperature is −4.4 K for these classical spins.", "Magnons, by UppASD's linear spin-wave theory without anisotropy: their band is 0.46 meV wide, and long waves travel at 0.45 km/s in the fastest direction. The long waves' speed in the slowest direction couldn't be settled."]}, "run_times": {"this_property": ["r²SCAN+U+rVV10 single point, 12 runs (24 atoms, spin-polarised): from 5 s to 27 s (both of those: 18 k-points) on 16 vCPUs, summing to 2.7 min.", "UppASD, classical Heisenberg Monte Carlo temperature scan with the model's ground state and spin waves (2 spins and 2 couplings per cell, supercells of some thousands of spins): 24 s on 16 vCPUs (AMD EPYC).", "Together these used 49 vCPU-minutes."]}}